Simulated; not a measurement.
{"formula": "V4GeC2Sb", "space_group": "P-6m2", "property": "Mössbauer parameters", "of": {"nucleus": "121Sb"}, "method": {"name": "r²SCAN", "program": "dft", "known_error": "In our tests its isomer shifts missed 16 measured ones by 0.5 mm/s on average, and its quadrupole couplings missed 83 measured ones of various elements, three of them Sb's, by 10% in the median."}, "notes": ["The parameters are for atoms at rest. Velocities are for the γ ray of 37.13 keV. The coupling is eQVzz, for the ground level's tabulated quadrupole moment Q of −543 mb (Stone, IAEA, INDC(NDS)-0833, 2021).", "The hyperfine field rests on the calculated magnetic order, leaves out its orbital and dipolar parts, and isn't given as a value. At Sb in Pd₂MnSb it was 15% too large (Phys. Rev. C 13, OSTI 7362589).", "The isomer shift is against InSb, from the density at the nucleus by a straight line that is fitted to the measured shifts of 16 sites. In our tests that line put InSb itself at +0.47 mm/s, and not at zero. How well it ranks similar crystals hasn't been tested.", "Spin–orbit coupling is left out, which can move the gradients at and beside Sb. In our tests it moved some heavy elements' by next to nothing, and Bi's in Bi₂Se₃ by over half.", "The gradients are those of the magnetic state, whose order, uneven filling of the orbitals or slight distortion can give a site a gradient or an asymmetry that the structure's symmetry forbids.", "The remaining notes are on the crystal's structure and ground state.", "r²SCAN can give a metal moments that are too large, or that the real one lacks, and can choose the wrong order."], "caution": "The crystal's structure or ground state is in some doubt; see the notes after the results.", "structure": {"cell": {"a": 3.091, "c": 12.264}, "sites": [["V", "2g", 0, 0, 0.321], ["V", "2h", "1/3", "2/3", 0.1556], ["Ge", "1a", 0, 0, 0], ["C", "2i", "2/3", "1/3", 0.2401], ["Sb", "1d", "1/3", "2/3", 0.5]], "relaxed_in": "r²SCAN", "starting_structure": "a calculated one from the Open Quantum Materials Database"}, "values": {"sites": {"Sb": {"isomer_shift_mm_per_s": -0.09, "quadrupole_coupling_mm_per_s": 11.13, "Vzz_1e21_V_per_m2": -25.4, "asymmetry": 0, "Vzz_axis": "along c", "contact_hyperfine_field_T": null}}}, "ground_state": {"method": "r²SCAN", "program": "dft", "energy_above_hull_meV_per_atom": 86, "magnetic_order": "ferromagnetic", "kind_of_order_is_decided_in_this_method": false}, "notes_on_the_results": {"notes": ["At Sb the calculation gives a contact hyperfine field of −11.3 T, counted as positive along the crystal's net spin moment.", "By Löwdin's projections, Sb's valence shell holds 1.63 s and 3.50 p electrons, of which the p orbital along the axis of Vzz holds 1.36 electrons, and the two across it 1.07 each on average. These counts move charge from anions to cations, so they compare only between sites with like neighbours, and to about 0.03 electron. In our tests such counts followed large changes of a gradient, but not always those of about 10%. In a few test crystals an s electron was worth about −19 mm/s of shift, and a p electron +1.", "The remaining notes are on the crystal's structure and ground state.", "The magnetic order is undecided, since the lowest states are too close to rank with confidence."]}, "run_times": {"this_property": ["r²SCAN single point with electric field gradients, 2 runs (8 atoms, spin-polarised): 53 s (2,646 k-points) and 71 s (4,732 k-points) on 16 vCPUs (AMD EPYC).", "r²SCAN single point (8 atoms, 1,024 k-points, spin-polarised): 86 s on 4 vCPUs (AMD EPYC).", "Together these used 39 vCPU-minutes."]}}